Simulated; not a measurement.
{"formula": "BaSrBiMgO6", "space_group": "F-43m", "property": "magnetic ground state among collinear orders", "method": {"name": "r²SCAN", "program": "dft", "known_error": "On oxides and halides that come out as metals without a U in our tests, it told rightly whether a magnet has a net moment or is an antiferromagnet in 25 of 44, and gave moments to 32 of 38 that have no magnetic order. Its competing phases and elements may have used any of our builds. Put on one zero, their energies agreed within 0.13 meV per atom in nine of ten, but about one magnetic run in fifty ended in another state."}, "notes": ["The moments are spins alone, and a site's is that within a sphere whose radius is about 0.4 of its atom's shortest bond.", "The values with spin–orbit coupling rest on a further run, with no atom moved and the spins started along c. All the others leave it out.", "r²SCAN can give a metal moments that are too large, or that the real one lacks, and can choose the wrong order."], "caution": "Some of these results are doubtful; see the notes after them.", "structure": {"cell": {"a": 8.257}, "sites": [["Ba", "4a", 0, 0, 0], ["Sr", "4b", 0.5, 0.5, 0.5], ["Bi", "4c", 0.25, 0.25, 0.25], ["Mg", "4d", 0.75, 0.75, 0.75], ["O", "24g", 0.5012, 0.25, 0.25]], "relaxed_in": "r²SCAN", "starting_structure": "a calculated one from the Alexandria database"}, "values": {"magnetic_order": "ferromagnetic", "kind_of_order_is_decided_in_this_method": true, "net_moment_μB_per_formula_unit": 1.0, "magnetisation_T": 0.083, "site_moments_μB": {"O": 0.17}, "spin_polarisation_at_fermi_level_percent": -99, "whole_band_gap_of_the_insulating_spin_eV": 2.26, "with_spin_orbit": {"sizes_of_spin_moments_μB": {"O": 0.17}, "net_spin_moment_μB_per_formula_unit": 1.0}, "without_it_on_the_same_k_points": {"sizes_of_spin_moments_μB": {"O": 0.17}, "net_spin_moment_μB_per_formula_unit": 1.0}, "list_of_orders": [{"order": "parallel spins", "energy_meV_per_magnetic_atom": 0}, {"order": "no moments", "energy_meV_per_magnetic_atom": 7.3}]}, "ground_state": {"method": "r²SCAN", "program": "dft", "energy_above_hull_meV_per_atom": 94}, "notes_on_the_results": {"notes": ["By their coarse meshes of k-points, the list's energies can be several meV off.", "The polarisation is averaged over about 0.1 eV, and is negative since it favours the minority spin.", "This is the lowest state found from eight collinear starts. The list's distances and energies, per O, are from rougher runs with fewer k-points, on the structure relaxed from parallel spins. With the full k-points, and relaxed only where that promised a gain, the best other state lies 7.3 meV per O higher.", "It is a half-metal, with its gap in the majority spin. The crystal's carriers and moments are those of holes in its anions' p bands. A functional without exact exchange spreads such holes too far, and so can a hybrid on the same symmetric structure. A real crystal would probably trap them, on single anions or in bonds between two, and not be a magnetic metal."]}}